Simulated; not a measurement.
{"formula": "Sc2Te3", "space_group": "Immm", "property": "surface energy and band edges", "of": {"face": "(0 1 0)", "termination": "Sc2Te3, with Sc2Te3 at 2.91 Å beneath it as cut"}, "method": {"name": "r²SCAN+rVV10 on a slab, with HSE06 for the band edges that are marked so", "program": "dft", "known_error": "In our tests on ten faces, ionisation energies were on average 0.4 eV off in HSE06 and 0.8 in r²SCAN, and up to 1.1 and 1.7 too low (MgO), and seven faces' affinities 0.3 and 0.4 eV off on average, and up to 0.9 and 1.2; the surface energy is untested."}, "notes": ["The cut breaks 7.8 Sc–Te (2.92 Å) bonds per nm², for the two new faces together.", "The slab is bare and stoichiometric. A learned potential (PET-OMat) chose its cut and starting positions, from which r²SCAN+rVV10 relaxed it, with its middle held. A reconstruction may have been missed.", "The remaining notes are on the crystal's structure and ground state.", "With spin–orbit coupling a gap in r²SCAN+rVV10 is usually too narrow, so it needn't be nearer the real one than the gap without."], "caution": "Some of these results are doubtful; see the notes after them.", "values": {"surface_energy_J_per_m2": 0.44, "ionisation_energy_eV": 4.76, "electron_affinity_eV": 4.52, "ionisation_energy_hse06_eV": 4.87, "electron_affinity_hse06_eV": 4.28, "gap_at_face_eV": 0.24, "tensile_surface_stress_averaged_over_directions_N_per_m": 0.7, "outer_atoms_move_out_from_slab_middle_A": {"Sc": -0.17, "Te": {"least": 0.08, "greatest": 0.51}}}, "structure": {"cell": {"a": 4.085, "b": 5.829, "c": 12.594}, "sites": [["Sc", "4i", 0, 0, 0.1639], ["Te", "2b", 0, 0.5, 0.5], ["Te", "4j", 0.5, 0, 0.3276]], "relaxed_in": "r²SCAN+rVV10", "starting_structure": "a calculated one from the Alexandria database", "slab": {"atoms": 35, "thickness_A": 20.4, "surface_cell": {"a": 4.09, "b": 12.59, "gamma": 90.0}}}, "ground_state": {"method": "r²SCAN+rVV10", "program": "dft", "energy_above_hull_meV_per_atom": 36, "magnetic_order": "none"}, "notes_on_the_results": {"notes": ["The values leave out spin–orbit coupling, which takes the crystal's gap from 0.24 to 0.00 eV, and can move both band edges. If it inverts the bands, the real face may have states that cross the gap.", "The remaining notes are on the crystal's structure and ground state.", "The crystal lies 36 meV per atom above another structure of this formula, a measured one (COD 9008008) in space group Fddd.", "In r²SCAN+rVV10, a gap as narrow as this crystal's is often half the real one, or less."]}, "run_times": {"this_property": ["The learned potential PET-OMat, first guess at the structure, which DFT may not use (5 atoms): 9 s on 4 vCPUs (Intel Xeon).", "The learned potential PET-OMat, screening and relaxations of candidate slabs, 3 runs (at most 128 atoms): from 22 s (1 face) to 2.0 min (14 faces) on 16 vCPUs, summing to 2.9 min.", "r²SCAN+rVV10 relaxation in a fixed cell, 6 runs (cell with vacuum): from 18 s (30 atoms, 16 k-points, 2 steps) to 27 s (35 atoms, 12 k-points, 2 steps) on 16 vCPUs, summing to 2.3 min.", "r²SCAN+rVV10 single point, 5 runs (cell with vacuum): from 9 s (20 atoms, 28 k-points) to 30 s (30 atoms, 16 k-points) on 16 vCPUs, summing to 92 s.", "r²SCAN+rVV10 single point, 7 runs: from 20 s (10 atoms, 96 k-points) to 32 s (25 atoms, 8 k-points, cell with vacuum) on 4 vCPUs (Intel Xeon), summing to 3.0 min.", "r²SCAN+rVV10 single point with band energies, 3 runs (cell with vacuum): from 19 s (20 atoms, 28 k-points, bands at 32 k-points) to 25 s (35 atoms, 21 k-points, bands at 21 k-points) on 16 vCPUs (AMD EPYC), summing to 69 s.", "r²SCAN+rVV10 single point with band energies (5 atoms, 135 k-points, bands at 1 k-point): 7 s on 4 vCPUs (Intel Xeon).", "HSE06 single point with band energies (5 atoms, 135 k-points, bands at 4 k-points): 19 s on 16 vCPUs (AMD EPYC).", "HSE06 single point, 3 runs (cell with vacuum): from 26 s (20 atoms, 9 k-points) to 98 s (25 atoms, 8 k-points) on 16 vCPUs, summing to 2.7 min.", "Together these used 3.1 vCPU-hours.", "These runs were for 3 cuts of its faces together."]}}